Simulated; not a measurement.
{"formula": "YAgF4", "space_group": "P4/mmm", "property": "large polarons", "method": {"name": "r²SCAN, by Fröhlich's model and Feynman's solution of it, from the band masses, the Born charges and the vibrations at Γ", "program": "dft", "known_error": "In our tests on six simple semiconductors and halides, the electrons' coupling lay within 20% of the value that follows from measurements in five (listed by Devreese, arXiv:cond-mat/0004497) and was half of it in CuCl (whose measured phonon we took from memory), and holes, edges of d or f bands and compounds of Pb, Bi or Po weren't tested."}, "notes": ["Masses are in electron masses, at the polar phonons' energy from each band edge, and α is the Fröhlich coupling. The model leaves out short-range forces, which can trap a carrier whatever its α.", "Here k is in the reciprocal vectors of the cell that is given.", "The remaining notes are on the crystal's structure and ground state.", "r²SCAN puts Cu's and Ag's filled d levels too high, so such a compound's gap is typically 1 to 2 eV too narrow, and can close."], "caution": "The crystal's structure or ground state is in some doubt; see the notes after the results.", "values": {"electron_frohlich_coupling": 3.48, "electron_polaron_binding_meV": 179, "electron_polaron_mass_m_e": 1.2, "hole_frohlich_coupling": null, "hole_polaron_binding_meV": null, "hole_polaron_mass_m_e": null, "mean_longitudinal_polar_phonon_meV": 49}, "structure": {"cell": {"a": 3.817, "c": 5.851}, "sites": [["Ag", "1a", 0, 0, 0], ["Y", "1d", 0.5, 0.5, 0.5], ["F", "4i", 0, 0.5, 0.2852]], "relaxed_in": "r²SCAN", "starting_structure": "a calculated one, made by putting other elements into a structure from the Materials Project or the Crystallography Open Database and relaxing it with the learned potential PET-OMat"}, "ground_state": {"method": "r²SCAN", "program": "dft", "energy_above_hull_meV_per_atom": 43, "magnetic_order": "none"}, "notes_on_the_results": {"notes": ["ε∞ is 2.57 and ε₀ is 8.65, and 1/ε∞ − 1/ε₀, as a mean over directions, is 0.272. The longitudinal polar modes that screen most lie between 35 and 55 meV.", "Electrons, at Γ: the conductivity mass is 0.58, and α uses ⟨√m⟩² = 0.58. Summed over the polar modes, α is 3.48, and with a mean phonon of 49 meV the length √(ħ/2mω) is 11.6 Å. The polaron is bound by 179 meV, and its mass is 1.2.", "Holes, at a point near k = (0.21, 0.15, 0): the conductivity mass is 12, and α uses ⟨√m⟩² = 14. Summed over the polar modes, α is 17.37, and with a mean phonon of 49 meV the length √(ħ/2mω) is 2.3 Å. The polaron is bound by 1710 meV, and its mass is 42000. With the band's anisotropy, the coupling is taken to add to the polaron's mass as α = 21.18 would in a round band. By direction and band, the masses run from about 6.6 to 50 or more, so one mass stands for them only roughly. The polaron's binding and mass are unsure, since so strongly coupled a carrier may well trap itself and hop, which a large polaron's model doesn't describe. None of these numbers for the holes counts as a value, since in r²SCAN another valley at X, or a flat stretch of the band, lies within 0.05 eV of their edge, and the model leaves that out.", "The remaining notes are on the crystal's structure and ground state.", "The crystal lies 43 meV per atom above another structure of this formula, one built by analogy with a form of KGdF₄, in space group Pnma."]}, "run_times": {"this_property": ["r²SCAN DFPT Γ-point phonons, permittivity and Born charges with their ground state (6 atoms, 100 k-points, further k-points of its own for the field's response): 22 s on 4 vCPUs (AMD EPYC).", "r²SCAN single point with band energies, 4 runs (6 atoms, 100 k-points): from 4 s (bands at 4 k-points) to 9 s (bands at 196 k-points) on 4 vCPUs (AMD EPYC), summing to 23 s.", "Together these used 3.0 vCPU-minutes."]}}